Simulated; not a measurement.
{"formula": "BaBiO(BO3)", "space_group": "C2/m", "property": "large polarons", "method": {"name": "r²SCAN, by Fröhlich's model and Feynman's solution of it, from the band masses, the Born charges and the vibrations at Γ", "program": "dft", "known_error": "In our tests on six simple semiconductors and halides, the electrons' coupling lay within 20% of the value that follows from measurements in five (listed by Devreese, arXiv:cond-mat/0004497) and was half of it in CuCl (whose measured phonon we took from memory), and holes, edges of d or f bands and compounds of Pb, Bi or Po weren't tested."}, "notes": ["Spin–orbit coupling is left out. Where an edge is made of the levels of Bi, other than s levels, it can change that carrier's mass severalfold, and the other values change with the mass.", "Masses are in electron masses, at the polar phonons' energy from each band edge, and α is the Fröhlich coupling. The model leaves out short-range forces, which can trap a carrier whatever its α.", "Here k is in the reciprocal vectors of the cell that is given.", "The remaining notes are on the crystal's structure and ground state.", "With spin–orbit coupling a gap in r²SCAN is usually too narrow, so it needn't be nearer the real one than the gap without."], "caution": "Some of these results are doubtful; see the notes after them.", "values": {"electron_frohlich_coupling": 3.35, "electron_polaron_binding_meV": 153, "electron_polaron_mass_m_e": 1.8, "hole_frohlich_coupling": 7.52, "hole_polaron_binding_meV": null, "hole_polaron_mass_m_e": null, "mean_longitudinal_polar_phonon_meV": 43}, "structure": {"cell": {"a": 13.175, "b": 5.163, "c": 6.571, "beta": 101.15}, "sites": [["Ba", "4i", 0.1755, 0, 0.2105], ["Bi", "4i", 0.4503, 0, 0.2396], ["B", "4i", 0.11, 0, 0.669], ["O", "4i", 0.0432, 0, 0.8062], ["O", "4i", 0.3431, 0, 0.9738], ["O", "8j", 0.1418, 0.2318, 0.5991]], "relaxed_in": "r²SCAN", "starting_structure": "a calculated one from the Open Quantum Materials Database"}, "ground_state": {"method": "r²SCAN", "program": "dft", "energy_above_hull_meV_per_atom": 16, "magnetic_order": "none"}, "notes_on_the_results": {"notes": ["ε∞ is 3.81 and ε₀ is 16.7, and 1/ε∞ − 1/ε₀, as a mean over directions, is 0.196. The longitudinal polar modes that screen most lie between 22 and 80 meV. One mean stands for them only roughly.", "Electrons, at the zone-boundary point k = (1, 0, 0): the conductivity mass is 0.79, and α uses ⟨√m⟩² = 0.86. Summed over the polar modes, α is 3.35, and with a mean phonon of 43 meV the length √(ħ/2mω) is 10.1 Å. The polaron is bound by 153 meV, and its mass is 1.8. With the band's anisotropy, the coupling is taken to add to the polaron's mass as α = 3.69 would in a round band. By direction and band, the masses run from about 0.46 to 1.5 or more, so one mass stands for them only roughly.", "Holes, at a point near k = (0, 0.4, 0.5): the conductivity mass is 3.6, and α uses ⟨√m⟩² = 4.4. Summed over the polar modes, α is 7.52, and with a mean phonon of 43 meV the length √(ħ/2mω) is 4.5 Å. The polaron is bound by 382 meV, and its mass is 240. With the band's anisotropy, the coupling is taken to add to the polaron's mass as α = 9.11 would in a round band. By direction and band, the masses run from about 1.9 to 15 or more, so one mass stands for them only roughly. The polaron's binding and mass count as no value, since so strongly coupled a carrier may well trap itself and hop, which a large polaron's model doesn't describe.", "The remaining notes are on the crystal's structure and ground state.", "The crystal lies 16 meV per atom above another structure of this formula, one from the Materials Project in space group Pnma.", "Without spin–orbit coupling, a wide gap in r²SCAN of an oxide of Bi is typically within about 10% of the measured edge of absorption."]}, "run_times": {"this_property": ["r²SCAN DFPT Γ-point phonons, permittivity and Born charges with their ground state (14 atoms, 48 k-points, further k-points of its own for the field's response): 38 s on 16 vCPUs (Intel Xeon).", "r²SCAN single point with band energies, 2 runs (14 atoms, 48 k-points): 9 s (bands at 105 k-points) and 30 s (bands at 393 k-points) on 16 vCPUs (Intel Xeon).", "r²SCAN single point with band energies (14 atoms, 48 k-points, bands at 1 k-point): 15 s on 4 vCPUs (Intel Xeon).", "Together these used 22 vCPU-minutes."]}}